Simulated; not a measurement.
{"formula": "Ba2Rh2Sn", "space_group": "C2/c", "property": "Mössbauer parameters", "of": {"nucleus": "119Sn"}, "method": {"name": "r²SCAN", "program": "dft", "known_error": "In our tests its isomer shifts missed 27 measured ones by 0.12 mm/s on average, and its splittings were typically a quarter off, and too large for tin(II)."}, "notes": ["The parameters are for atoms at rest. Velocities are for the γ ray of 23.87 keV. The splitting has the sign of eQVzz, for the excited level's tabulated quadrupole moment Q of −132 mb (Stone, IAEA, INDC(NDS)-0833, 2021).", "The isomer shift is against CaSnO₃ or SnO₂, from the density at the nucleus by a straight line that is fitted to the measured shifts of 27 sites. How well it ranks similar crystals hasn't been tested.", "Spin–orbit coupling is left out, which can move the gradients at and beside Sn. In our tests it moved some heavy elements' by next to nothing, and Bi's in Bi₂Se₃ by over half."], "structure": {"cell": {"a": 10.45, "b": 6.409, "c": 8.149, "beta": 102.12}, "sites": [["Ba", "8f", 0.1451, 0.1336, 0.1435], ["Rh", "8f", 0.1394, 0.3593, 0.5013], ["Sn", "4e", 0, 0.6017, 0.25]], "relaxed_in": "r²SCAN", "starting_structure": "a calculated one from the Open Quantum Materials Database"}, "values": {"sites": {"Sn": {"isomer_shift_mm_per_s": 1.84, "quadrupole_splitting_mm_per_s": 0.38, "Vzz_1e21_V_per_m2": -4.4, "asymmetry": 0.44, "Vzz_axis": "along c"}}}, "ground_state": {"method": "r²SCAN", "program": "dft", "energy_above_hull_meV_per_atom": 0, "magnetic_order": "none"}, "notes_on_the_results": {"notes": ["By Löwdin's projections, Sn's valence shell holds 1.34 s and 2.67 p electrons, of which the p orbital along the axis of Vzz holds 0.89 electrons, and the two across it 0.89 each on average. These counts move charge from anions to cations, so they compare only between sites with like neighbours, and to about 0.03 electron. In our tests an imbalance of under 0.2 electron followed the gradient poorly. In a few test crystals an s electron was worth about +3.6 mm/s of shift, and a p electron −0.4."]}, "run_times": {"this_property": ["r²SCAN single point with electric field gradients, 2 runs (10 atoms): 20 s (702 k-points) and 31 s (1,568 k-points) on 16 vCPUs (AMD EPYC).", "r²SCAN single point (10 atoms, 320 k-points): 14 s on 16 vCPUs (AMD EPYC).", "Together these used 17 vCPU-minutes."]}}